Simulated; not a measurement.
{"film": "amorphous In–Ga oxide (In:Ga = 1:2)", "defect": "one added H", "method": "Plane-wave PAW DFT in VASP 6.6.1, with the potentials In_d, Ga_d_GW, Zn, O and H, at 450 eV, in a periodic amorphous cell of about 72 metal atoms, made self-consistent at the one k-point (¼, ¼, ¼). Each run begins with a rough one in PBEsol, which in a charged cell gives a BRMIX warning, as it starts from neutral atoms. Every run is a single point at a structure that r²SCAN relaxed in our DFT code, in a cell that a learned potential had quenched. A defect's structure is a minimum from a search about one site. It needn't be the lowest there, nor its charge the stable one. The cell has one defect for about 100 O, and a uniform background cancels any charge. Its O are matched to the perfect film's by the least movement, which also names any vacant site, and a distance from the defect is from the nearest of that site and its H. The O K edge is the absorption of X-rays by one O's 1s electron, in the dipole approximation, as the mean of three polarisations. The cell is made self-consistent, without spin, with a whole 1s electron or half of one taken from that O and from the cell, in the meta-GGA r²SCAN or LAK. With that density held, the empty levels are found at four special k-points. A line's energy is its level, plus the cost in total energy of the whole hole in the same functional, plus one constant for each method, which puts crystalline ZnO's highest peak at 537.6 eV, the median of seven published spectra, which span 1.1 eV. Lines are Gaussians, 1 eV wide at half height, and there are no vibrations or excitations of a second electron. Everything is for 528 to 548 eV. The edge is where the cross-section first reaches 0.25 Mb, the mean energy is weighted by it, and a peak is a maximum that stands out by 3% of the highest. An initial-state shift is the depth of r²SCAN's 1s level with no hole, less the mean in the perfect cell. For that, the levels of the half of the atoms that lie furthest from the defect are aligned with the perfect cell's. The O is the hydroxyl's, or at a vacancy the one within 4 Å whose level the vacancy changes most, up or down. It's compared with the O at the same site of the perfect film. A film's spectrum would be the mean over all its O. The initial-state shifts aren't corrected for the charged defect's periodic images or background. In, Ga and Zn count as bonded to O within 2.65, 2.35 and 2.5 Å, and to H within 2.45, 2.2 and 2.25, and H to O within 1.3.", "film's_making": "The film is modelled by 8 cubic, periodic and stoichiometric cells of 180 atoms, with no surface and no hydrogen of their own. A learned potential cooled each from a melt, at 10 K/ps from 1,900 to 700 K, at no pressure. r²SCAN relaxed the cells to zero pressure, though a cube keeps a shear stress of about 1 GPa, and aged them: it put a vacancy (neutral, and +2) or a proton at each O, or a hydride beside each metal atom, relaxed, undid that and relaxed again, and kept any form that was over 0.04 eV lower with no O–O or metal–metal bond. A wider search can still find lower ones. A sputtered or ALD film isn't made so, and its structure may differ.", "known_errors": "At three sites in r²SCAN with a whole hole, a 3×3×3 mesh in place of the four k-points changed the cross-section by 1% on average, and moved the edge and peaks by at most 0.1 eV, though a faint peak can come or go. No larger cell was tried, and no second code has repeated a spectrum.", "lab_check": "Six measured peaks of crystalline β-Ga₂O₃, In₂O₃ and Mg(OH)₂ were compared with our nearest ones. On the scale that we had fixed beforehand, from the highest peaks of ZnO and MgO, r²SCAN's with a whole hole were 1.0 eV off on average, or 30% of the peaks' spacing, which misses our bar of 15%. That matched different peaks of MgO, so after seeing the spectra we set the scale here on ZnO alone. On it the miss is 0.5 eV (15%) with a whole hole in either functional, which is no fresh test. Half a hole does as well on the oxides, but gives no separate first peak in the hydroxide. The heights weren't checked, and we found no measured spectrum of a film like these or of a defect.", "series": "O K edges: added H atoms in amorphous In–Ga oxide (In:Ga = 1:2)", "cell": {"name": "cell 5, site 73", "atoms_with_no_defect": "In24 Ga48 O108", "side_Å": 13.04, "film's_density_g/cm³": 5.82}, "charge": "+1", "hydrogen_is": "a hydroxyl", "atoms_within_4_Å_of_the_defect_or_described_below,_by_their_numbers_in_this_cell,_xyz_in_Å": "H 180: 0.00 0.00 0.00; O 138: -0.05 -0.38 0.91; O 114: 0.35 0.17 -1.65; Ga 61: -0.83 -2.09 0.61; O 73: 2.24 1.27 0.14; O 117: -0.97 2.38 -0.32; Ga 50: -1.11 1.40 -1.97; In 1: 1.07 1.79 1.77; Ga 40: 1.80 1.46 -1.64; O 111: -2.17 -1.79 -0.61; Ga 71: -1.35 -0.04 2.59; Ga 42: 1.19 -1.28 -2.44; O 143: -2.73 0.50 1.36; O 110: -0.87 1.89 2.50; O 119: -2.85 0.85 -1.50; Ga 32: -3.33 -0.37 -0.19; In 4: 3.37 -0.56 0.29; O 120: 2.61 -1.78 -1.35; O 158: 2.42 -1.89 1.60; Ga 43: -2.37 2.34 0.95; O 84: -1.46 -2.09 2.36; O 157: 0.16 -3.53 0.22; O 76: 0.42 -0.36 3.54; O 104: 0.57 2.75 -2.25; O 88: 0.04 -2.68 -2.64; O 96: 0.92 3.75 1.04", "about_this_form": ["The film doesn't go back once this defect is undone, so its changes include a lasting rearrangement."], "O": "atom 138", "is": "a hydroxyl's O", "neighbours_(and_how_many_O_each_metal_has)": "Ga at 1.90 Å (4 O), Ga at 2.15 Å (6 O), In at 2.59 Å (5 O); H at 0.986 Å", "from_the_defect_Å": 0.99, "in_the_perfect_film": "Ga at 1.86 Å (4 O), Ga at 1.87 Å (4 O), In at 2.29 Å (5 O)", "moved_from_there_Å": 0.59, "initial-state_shift_in_r²SCAN_eV": 0.56, "of_which_the_change_from_the_perfect_film_eV": 0.63, "absorption_in_the_perfect_film": {"cross-section_in_Mb_at_every_0.5_eV_from_528_eV": {"r²SCAN, whole hole": "0.00 0.00 0.00 0.00 0.00 0.00 0.02 0.08 0.26 0.62 1.00 1.23 1.10 0.79 0.62 0.60 0.61 0.68 0.73 0.71 0.59 0.53 0.62 0.71 0.74 0.69 0.59 0.51 0.47 0.43 0.41 0.38 0.36 0.36 0.34 0.34 0.36 0.37 0.36 0.34 0.31", "r²SCAN, half a hole": "0.00 0.00 0.00 0.00 0.00 0.01 0.05 0.12 0.24 0.46 0.79 1.02 1.01 0.95 0.91 0.84 0.79 0.80 0.84 0.78 0.64 0.68 0.77 0.83 0.88 0.82 0.73 0.68 0.63 0.60 0.53 0.47 0.45 0.44 0.41 0.41 0.41 0.42 0.41 0.38 0.35", "LAK, whole hole": "0.00 0.00 0.00 0.00 0.00 0.00 0.02 0.08 0.28 0.64 1.01 1.22 1.05 0.72 0.58 0.59 0.61 0.67 0.70 0.69 0.58 0.51 0.58 0.66 0.70 0.67 0.58 0.51 0.47 0.43 0.40 0.37 0.34 0.34 0.33 0.34 0.36 0.36 0.35 0.33 0.31"}, "peaks_in_eV_(and_Mb)": {"r²SCAN, whole hole": "533.6 (1.23), 537.1 (0.73), 540.0 (0.74)", "r²SCAN, half a hole": "533.7 (1.04), 537.0 (0.84), 540.0 (0.88)", "LAK, whole hole": "533.5 (1.22), 537.1 (0.70), 540.1 (0.70)"}, "edge_eV": {"r²SCAN, whole hole": 531.98, "r²SCAN, half a hole": 532.03, "LAK, whole hole": 531.95}, "mean_energy_eV": {"r²SCAN, whole hole": 538.55, "r²SCAN, half a hole": 538.88, "LAK, whole hole": 538.53}}, "absorption_with_the_defect": {"cross-section_in_Mb_at_every_0.5_eV_from_528_eV": {"r²SCAN, whole hole": "0.00 0.00 0.00 0.00 0.00 0.00 0.00 0.00 0.00 0.03 0.09 0.22 0.42 0.67 0.82 0.80 0.74 0.82 0.96 0.99 0.98 1.07 1.09 1.07 1.17 1.14 0.93 0.77 0.63 0.51 0.45 0.42 0.41 0.41 0.42 0.41 0.35 0.31 0.31 0.32 0.31", "r²SCAN, half a hole": "0.00 0.00 0.00 0.00 0.00 0.00 0.00 0.00 0.02 0.06 0.12 0.19 0.33 0.50 0.64 0.69 0.68 0.72 0.77 0.75 0.76 0.84 0.87 0.92 1.15 1.41 1.50 1.36 1.11 0.93 0.76 0.62 0.58 0.58 0.56 0.48 0.42 0.41 0.42 0.40 0.37", "LAK, whole hole": "0.00 0.00 0.00 0.00 0.00 0.00 0.00 0.00 0.00 0.02 0.08 0.19 0.38 0.62 0.79 0.80 0.75 0.84 0.99 1.01 0.95 1.01 1.07 1.04 1.08 1.10 0.93 0.78 0.64 0.51 0.45 0.42 0.41 0.40 0.40 0.41 0.37 0.31 0.30 0.31 0.30"}, "peaks_in_eV_(and_Mb)": {"r²SCAN, whole hole": "535.1 (0.83), 540.2 (1.19)", "r²SCAN, half a hole": "540.9 (1.50)", "LAK, whole hole": "535.2 (0.81), 537.3 (1.02), 539.0 (1.07), 540.3 (1.12)"}, "edge_eV": {"r²SCAN, whole hole": 533.58, "r²SCAN, half a hole": 533.74, "LAK, whole hole": 533.67}, "mean_energy_eV": {"r²SCAN, whole hole": 539.66, "r²SCAN, half a hole": 540.42, "LAK, whole hole": 539.7}}, "change_from_the_perfect_film_eV": {"edge": {"r²SCAN, whole hole": 1.61, "r²SCAN, half a hole": 1.71, "LAK, whole hole": 1.72}, "mean energy": {"r²SCAN, whole hole": 1.11, "r²SCAN, half a hole": 1.54, "LAK, whole hole": 1.17}}, "run_times": ["r²SCAN ground state, with core levels and field gradients, in VASP, 2 runs (180 to 181 atoms): 525 to 662 s each on 16 vCPUs (Intel Xeon).", "r²SCAN single point with a core hole, and its absorption at that density, in VASP, 2 runs (180 to 181 atoms): 2,288 to 2,960 s each on 16 vCPUs (AMD EPYC, Intel Xeon).", "r²SCAN single point with half a core hole, and its absorption at that density, in VASP, 2 runs (180 to 181 atoms): 2,473 to 2,515 s each on 16 vCPUs (AMD EPYC).", "LAK single point with a core hole, and its absorption at that density, in VASP, 2 runs (180 to 181 atoms): 2,187 to 3,320 s each on 16 vCPUs (AMD EPYC, Intel Xeon).", "LAK ground state, with core levels and field gradients, in VASP, 2 runs (180 to 181 atoms): 816 to 1,024 s each on 16 vCPUs (AMD EPYC, Intel Xeon)."]}